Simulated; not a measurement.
{"formula": "Zn2GaO2N", "space_group": "Cmc2_1", "property": "electric field gradients and quadrupole couplings", "method": {"name": "r²SCAN", "program": "dft", "known_error": "In our tests on 74 crystals, 83 quadrupole couplings of various elements lay typically 10% from the measured ones, and within 25% four times in five, though small ones can be far off."}, "notes": ["The gradients are for atoms at rest. Vzz is the tensor's principal value of largest size. A coupling is the size of eQVzz/h, for the isotope's tabulated quadrupole moment Q (Stone, IAEA, INDC(NDS)-0833, 2021).", "The remaining notes are on the crystal's structure and ground state.", "The gap of an oxide of Zn, Cd, In or tetravalent Sn in r²SCAN is often half the real one."], "caution": "Some of these results are doubtful; see the notes after them.", "structure": {"cell": {"a": 9.607, "b": 5.591, "c": 5.229}, "sites": [["Zn", "8b", 0.1614, 0.1707, 0], ["Ga", "4a", 0, 0.3443, 0.494], ["O", "8b", 0.1602, 0.1729, 0.6117], ["N", "4a", 0, 0.3433, 0.133]], "relaxed_in": "r²SCAN", "starting_structure": "a calculated one from the Alexandria database"}, "values": {"sites": {"Zn": {"Vzz_1e21_V_per_m2": -5.23, "asymmetry": 0.25, "isotope": "67Zn", "quadrupole_coupling_size_MHz": 15.4, "highest_NQR_line_MHz": 4.57}, "Ga": {"Vzz_1e21_V_per_m2": -8.0, "asymmetry": 0.64, "Vzz_axis": "at 33° to its shortest bond (to N)", "isotope": "69Ga", "quadrupole_coupling_size_MHz": 33.1, "highest_NQR_line_MHz": 17.6}, "O": {"Vzz_1e21_V_per_m2": 1.92, "asymmetry": 0.15, "isotope": "17O", "quadrupole_coupling_size_MHz": 1.19, "highest_NQR_line_MHz": 0.356}, "N": {"Vzz_1e21_V_per_m2": 0.94, "asymmetry": 1.0, "isotope": "14N", "quadrupole_coupling_size_MHz": 0.466, "highest_NQR_line_MHz": 0.466}}}, "ground_state": {"method": "r²SCAN", "program": "dft", "energy_above_hull_meV_per_atom": 18, "magnetic_order": "none"}, "notes_on_the_results": {"notes": ["By Löwdin's projections, Ga's p orbital along the axis of Vzz holds 0.53 electrons, and the two across it 0.47 each on average. These counts move charge from anions to cations, so they compare only between sites with like neighbours, and to about 0.03 electron. So small an imbalance says little about the gradient.", "Where the asymmetry is near 1, Vzz's sign and axis say little."]}, "run_times": {"this_property": ["r²SCAN single point with electric field gradients (12 atoms, 256 k-points): 13 s on 4 vCPUs (AMD EPYC).", "r²SCAN single point (12 atoms, 256 k-points): 17 s on 4 vCPUs (AMD EPYC).", "Together these used 2.0 vCPU-minutes."]}}